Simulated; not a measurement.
{"formula": "La2HfO5", "space_group": "Pnma", "property": "infrared spectrum", "method": {"name": "r²SCAN, from the harmonic vibrations at Γ and the Born charges", "program": "dft", "known_error": "In our tests of r²SCAN on 200 measured infrared and Raman lines of 41 crystals, half of the frequencies were within 1.6% and nine in ten within 7%, soft ones worst, but no intensity was compared with a measurement."}, "notes": ["By symmetry, the optical modes are 16Ag + 8B1g + 16B2g + 8B3g, seen in Raman spectra alone; 15B1u + 7B2u + 15B3u, seen in infrared spectra alone; and 8Au, seen in neither.", "Only a few kinds of bond are examined in naming a mode's motion, so it may also stretch others.", "The lines are at their harmonic, transverse frequencies. Stability away from Γ wasn't calculated. Intensities are areas, averaged over directions and for a mole of the formula as it's written. A relative one has the largest as 100, and is null where symmetry forbids the line. Brackets give the direction of the field that is absorbed. Only the main shares of the kinetic energy are given.", "The values leave out spin–orbit coupling.", "The remaining notes are on the crystal's structure and ground state.", "The gap in r²SCAN is typically 20 to 30% too narrow, by our tests."], "caution": "Some of these results are doubtful; see the notes after them.", "values": {"infrared_active_lines": 37, "strongest_line_cm-1": 283, "its_intensity_km_per_mol": 1586, "total_intensity_km_per_mol": 8042, "highest_polar_longitudinal_frequency_cm-1": 659, "lines": [{"frequency_cm-1": 55, "symmetry": "Ag", "relative_intensity": null, "raman_active": true, "kinetic_energy": "La 72%, Hf 19%"}, {"frequency_cm-1": 56, "symmetry": "Au", "relative_intensity": null, "raman_active": false, "kinetic_energy": "La 62%, Hf 28%"}, {"frequency_cm-1": 56, "symmetry": "Ag", "relative_intensity": null, "raman_active": true, "kinetic_energy": "La 91%"}, {"frequency_cm-1": 57, "symmetry": "B1u (∥ c)", "relative_intensity": 0, "raman_active": false, "kinetic_energy": "Hf 48%, La 40%"}, {"frequency_cm-1": 64, "symmetry": "B2g", "relative_intensity": null, "raman_active": true, "kinetic_energy": "La 78%"}, {"frequency_cm-1": 66, "symmetry": "B3g", "relative_intensity": null, "raman_active": true, "kinetic_energy": "La 96%"}, {"frequency_cm-1": 67, "symmetry": "B1g", "relative_intensity": null, "raman_active": true, "kinetic_energy": "La 89%"}, {"frequency_cm-1": 70, "symmetry": "Au", "relative_intensity": null, "raman_active": false, "kinetic_energy": "La 66%, Hf 27%"}, {"frequency_cm-1": 72, "symmetry": "B3u (∥ a)", "relative_intensity": 0, "raman_active": false, "kinetic_energy": "La 94%"}, {"frequency_cm-1": 86, "symmetry": "B1u (∥ c)", "relative_intensity": 0, "raman_active": false, "kinetic_energy": "La 56%, Hf 28%, O 16%"}, {"frequency_cm-1": 94, "symmetry": "Ag", "relative_intensity": null, "raman_active": true, "kinetic_energy": "La 47%, O 31%, Hf 21%"}, {"frequency_cm-1": 94, "symmetry": "B2u (∥ b)", "relative_intensity": 4, "raman_active": false, "kinetic_energy": "La 68%, Hf 29%"}, {"frequency_cm-1": 98, "symmetry": "B3u (∥ a)", "relative_intensity": 0, "raman_active": false, "kinetic_energy": "Hf 64%, La 19%, O 16%"}, {"frequency_cm-1": 100, "symmetry": "B2g", "relative_intensity": null, "raman_active": true, "kinetic_energy": "Hf 55%, La 32%"}, {"frequency_cm-1": 103, "symmetry": "B1u (∥ c)", "relative_intensity": 6, "raman_active": false, "kinetic_energy": "La 48%, O 34%, Hf 17%"}, {"frequency_cm-1": 107, "symmetry": "B2g", "relative_intensity": null, "raman_active": true, "kinetic_energy": "Hf 47%, La 35%, O 18%"}, {"frequency_cm-1": 109, "symmetry": "Au", "relative_intensity": null, "raman_active": false, "kinetic_energy": "La 60%, Hf 36%"}, {"frequency_cm-1": 110, "symmetry": "B2u (∥ b)", "relative_intensity": 0, "raman_active": false, "kinetic_energy": "La 69%, Hf 26%"}, {"frequency_cm-1": 111, "symmetry": "B3u (∥ a)", "relative_intensity": 1, "raman_active": false, "kinetic_energy": "La 52%, Hf 33%, O 15%"}, {"frequency_cm-1": 115, "symmetry": "B3g", "relative_intensity": null, "raman_active": true, "kinetic_energy": "La 76%, Hf 19%"}, {"frequency_cm-1": 115, "symmetry": "B1g", "relative_intensity": null, "raman_active": true, "kinetic_energy": "La 59%, Hf 36%"}, {"frequency_cm-1": 115, "symmetry": "B3u (∥ a)", "relative_intensity": 24, "raman_active": false, "kinetic_energy": "La 65%, O 29%"}, {"frequency_cm-1": 124, "symmetry": "B3g", "relative_intensity": null, "raman_active": true, "kinetic_energy": "Hf 75%, La 18%"}, {"frequency_cm-1": 124, "symmetry": "B1g", "relative_intensity": null, "raman_active": true, "kinetic_energy": "Hf 51%, La 42%"}, {"frequency_cm-1": 125, "symmetry": "B3u (∥ a)", "relative_intensity": 4, "raman_active": false, "kinetic_energy": "La 68%, O 20%"}, {"frequency_cm-1": 125, "symmetry": "Ag", "relative_intensity": null, "raman_active": true, "kinetic_energy": "Hf 49%, La 44%"}, {"frequency_cm-1": 135, "symmetry": "B2g", "relative_intensity": null, "raman_active": true, "kinetic_energy": "La 70%, O 19%"}, {"frequency_cm-1": 137, "symmetry": "Ag", "relative_intensity": null, "raman_active": true, "kinetic_energy": "Hf 66%, O 21%"}, {"frequency_cm-1": 148, "symmetry": "B1u (∥ c)", "relative_intensity": 13, "raman_active": false, "kinetic_energy": "La 74%"}, {"frequency_cm-1": 158, "symmetry": "B2g", "relative_intensity": null, "raman_active": true, "kinetic_energy": "La 55%, Hf 25%, O 20%"}, {"frequency_cm-1": 173, "symmetry": "Ag", "relative_intensity": null, "raman_active": true, "kinetic_energy": "La 75%, O 25%"}, {"frequency_cm-1": 195, "symmetry": "B1u (∥ c)", "relative_intensity": 4, "raman_active": false, "kinetic_energy": "O 51%, La 44%"}, {"frequency_cm-1": 198, "symmetry": "B2g", "relative_intensity": null, "raman_active": true, "kinetic_energy": "O 48%, La 47%"}, {"frequency_cm-1": 209, "symmetry": "B3u (∥ a)", "relative_intensity": 0, "raman_active": false, "kinetic_energy": "O 76%, La 20%"}, {"frequency_cm-1": 217, "symmetry": "Ag", "relative_intensity": null, "raman_active": true, "kinetic_energy": "O 69%, La 26%"}, {"frequency_cm-1": 223, "symmetry": "B1u (∥ c)", "relative_intensity": 0, "raman_active": false, "kinetic_energy": "O 51%, La 46%"}, {"frequency_cm-1": 227, "symmetry": "B2g", "relative_intensity": null, "raman_active": true, "kinetic_energy": "O 63%, La 25%"}, {"frequency_cm-1": 229, "symmetry": "Au", "relative_intensity": null, "raman_active": false, "kinetic_energy": "O 95%"}, {"frequency_cm-1": 232, "symmetry": "B3g", "relative_intensity": null, "raman_active": true, "kinetic_energy": "O 95%"}, {"frequency_cm-1": 239, "symmetry": "B1g", "relative_intensity": null, "raman_active": true, "kinetic_energy": "O 88%"}, {"frequency_cm-1": 242, "symmetry": "B2u (∥ b)", "relative_intensity": 50, "raman_active": false, "kinetic_energy": "O 93%"}, {"frequency_cm-1": 259, "symmetry": "Ag", "relative_intensity": null, "raman_active": true, "kinetic_energy": "O 59%, Hf 21%, La 20%"}, {"frequency_cm-1": 266, "symmetry": "B1u (∥ c)", "relative_intensity": 0, "raman_active": false, "kinetic_energy": "O 65%, Hf 29%"}, {"frequency_cm-1": 268, "symmetry": "B2g", "relative_intensity": null, "raman_active": true, "kinetic_energy": "O 53%, La 35%"}, {"frequency_cm-1": 271, "symmetry": "B3u (∥ a)", "relative_intensity": 88, "raman_active": false, "kinetic_energy": "O 56%, Hf 28%, La 16%"}, {"frequency_cm-1": 272, "symmetry": "B2u (∥ b)", "relative_intensity": 40, "raman_active": false, "kinetic_energy": "O 95%"}, {"frequency_cm-1": 277, "symmetry": "B3g", "relative_intensity": null, "raman_active": true, "kinetic_energy": "O 95%"}, {"frequency_cm-1": 278, "symmetry": "Au", "relative_intensity": null, "raman_active": false, "kinetic_energy": "O 93%"}, {"frequency_cm-1": 278, "symmetry": "B2g", "relative_intensity": null, "raman_active": true, "kinetic_energy": "O 87%"}, {"frequency_cm-1": 282, "symmetry": "B1g", "relative_intensity": null, "raman_active": true, "kinetic_energy": "O 99%"}, {"frequency_cm-1": 283, "symmetry": "B1u (∥ c)", "relative_intensity": 100, "raman_active": false, "kinetic_energy": "O 70%, La 19%"}, {"frequency_cm-1": 287, "symmetry": "Ag", "relative_intensity": null, "raman_active": true, "kinetic_energy": "O 95%"}, {"frequency_cm-1": 299, "symmetry": "B1g", "relative_intensity": null, "raman_active": true, "kinetic_energy": "O 97%"}, {"frequency_cm-1": 300, "symmetry": "B2u (∥ b)", "relative_intensity": 1, "raman_active": false, "kinetic_energy": "O 98%"}, {"frequency_cm-1": 315, "symmetry": "B3u (∥ a)", "relative_intensity": 1, "raman_active": false, "kinetic_energy": "O 97%", "motion": "stretches Hf–O"}, {"frequency_cm-1": 315, "symmetry": "Au", "relative_intensity": null, "raman_active": false, "kinetic_energy": "O 99%"}, {"frequency_cm-1": 317, "symmetry": "B3g", "relative_intensity": null, "raman_active": true, "kinetic_energy": "O 98%"}, {"frequency_cm-1": 318, "symmetry": "B1u (∥ c)", "relative_intensity": 5, "raman_active": false, "kinetic_energy": "O 88%", "motion": "stretches Hf–O"}, {"frequency_cm-1": 321, "symmetry": "B3u (∥ a)", "relative_intensity": 0, "raman_active": false, "kinetic_energy": "O 97%"}, {"frequency_cm-1": 340, "symmetry": "B1u (∥ c)", "relative_intensity": 17, "raman_active": false, "kinetic_energy": "O 97%"}, {"frequency_cm-1": 343, "symmetry": "Au", "relative_intensity": null, "raman_active": false, "kinetic_energy": "O 96%"}, {"frequency_cm-1": 344, "symmetry": "B2u (∥ b)", "relative_intensity": 32, "raman_active": false, "kinetic_energy": "O 96%"}, {"frequency_cm-1": 351, "symmetry": "Ag", "relative_intensity": null, "raman_active": true, "kinetic_energy": "O 96%"}, {"frequency_cm-1": 367, "symmetry": "B1g", "relative_intensity": null, "raman_active": true, "kinetic_energy": "O 99%"}, {"frequency_cm-1": 367, "symmetry": "B3g", "relative_intensity": null, "raman_active": true, "kinetic_energy": "O 99%"}, {"frequency_cm-1": 368, "symmetry": "B2g", "relative_intensity": null, "raman_active": true, "kinetic_energy": "O 98%"}, {"frequency_cm-1": 379, "symmetry": "B3u (∥ a)", "relative_intensity": 23, "raman_active": false, "kinetic_energy": "O 95%"}, {"frequency_cm-1": 396, "symmetry": "Ag", "relative_intensity": null, "raman_active": true, "kinetic_energy": "O 97%"}, {"frequency_cm-1": 409, "symmetry": "Ag", "relative_intensity": null, "raman_active": true, "kinetic_energy": "O 99%"}, {"frequency_cm-1": 409, "symmetry": "B3u (∥ a)", "relative_intensity": 19, "raman_active": false, "kinetic_energy": "O 95%"}, {"frequency_cm-1": 412, "symmetry": "B2g", "relative_intensity": null, "raman_active": true, "kinetic_energy": "O 95%"}, {"frequency_cm-1": 417, "symmetry": "B1u (∥ c)", "relative_intensity": 8, "raman_active": false, "kinetic_energy": "O 98%"}, {"frequency_cm-1": 435, "symmetry": "B3u (∥ a)", "relative_intensity": 5, "raman_active": false, "kinetic_energy": "O 99%", "motion": "stretches Hf–O"}, {"frequency_cm-1": 436, "symmetry": "Ag", "relative_intensity": null, "raman_active": true, "kinetic_energy": "O 99%", "motion": "stretches Hf–O"}, {"frequency_cm-1": 440, "symmetry": "B2g", "relative_intensity": null, "raman_active": true, "kinetic_energy": "O 93%", "motion": "stretches Hf–O"}, {"frequency_cm-1": 440, "symmetry": "Ag", "relative_intensity": null, "raman_active": true, "kinetic_energy": "O 93%", "motion": "stretches Hf–O"}, {"frequency_cm-1": 442, "symmetry": "B1u (∥ c)", "relative_intensity": 0, "raman_active": false, "kinetic_energy": "O 99%"}, {"frequency_cm-1": 450, "symmetry": "B2g", "relative_intensity": null, "raman_active": true, "kinetic_energy": "O 99%"}, {"frequency_cm-1": 501, "symmetry": "B3u (∥ a)", "relative_intensity": 0, "raman_active": false, "kinetic_energy": "O 99%"}, {"frequency_cm-1": 525, "symmetry": "B1u (∥ c)", "relative_intensity": 6, "raman_active": false, "kinetic_energy": "O 94%"}, {"frequency_cm-1": 527, "symmetry": "Au", "relative_intensity": null, "raman_active": false, "kinetic_energy": "O 95%", "motion": "stretches Hf–O"}, {"frequency_cm-1": 527, "symmetry": "B2u (∥ b)", "relative_intensity": 46, "raman_active": false, "kinetic_energy": "O 95%", "motion": "stretches Hf–O"}, {"frequency_cm-1": 548, "symmetry": "B2g", "relative_intensity": null, "raman_active": true, "kinetic_energy": "O 92%"}, {"frequency_cm-1": 553, "symmetry": "Ag", "relative_intensity": null, "raman_active": true, "kinetic_energy": "O 97%", "motion": "stretches Hf–O"}, {"frequency_cm-1": 579, "symmetry": "B3u (∥ a)", "relative_intensity": 2, "raman_active": false, "kinetic_energy": "O 92%", "motion": "stretches Hf–O"}, {"frequency_cm-1": 592, "symmetry": "B1u (∥ c)", "relative_intensity": 0, "raman_active": false, "kinetic_energy": "O 98%", "motion": "stretches Hf–O"}, {"frequency_cm-1": 599, "symmetry": "B2g", "relative_intensity": null, "raman_active": true, "kinetic_energy": "O 99%", "motion": "stretches Hf–O"}, {"frequency_cm-1": 620, "symmetry": "B1u (∥ c)", "relative_intensity": 4, "raman_active": false, "kinetic_energy": "O 99%", "motion": "stretches Hf–O"}, {"frequency_cm-1": 634, "symmetry": "B3g", "relative_intensity": null, "raman_active": true, "kinetic_energy": "O 98%", "motion": "stretches Hf–O"}, {"frequency_cm-1": 634, "symmetry": "B1g", "relative_intensity": null, "raman_active": true, "kinetic_energy": "O 98%", "motion": "stretches Hf–O"}, {"frequency_cm-1": 637, "symmetry": "B3u (∥ a)", "relative_intensity": 1, "raman_active": false, "kinetic_energy": "O 97%", "motion": "stretches Hf–O"}, {"frequency_cm-1": 656, "symmetry": "Ag", "relative_intensity": null, "raman_active": true, "kinetic_energy": "O 97%", "motion": "stretches Hf–O"}, {"frequency_cm-1": 660, "symmetry": "B2g", "relative_intensity": null, "raman_active": true, "kinetic_energy": "O 95%", "motion": "stretches Hf–O"}]}, "structure": {"cell": {"a": 7.744, "b": 3.899, "c": 16.476}, "sites": [["La", "4c", 0.1156, 0.25, 0.083], ["La", "4c", 0.1339, 0.25, 0.7433], ["Hf", "4c", 0.1211, 0.25, 0.4291], ["O", "4c", 0.2834, 0.25, 0.3322], ["O", "4c", 0.3486, 0.25, 0.498], ["O", "4c", 0.3942, 0.25, 0.6733], ["O", "4c", 0.4097, 0.25, 0.9657], ["O", "4c", 0.4112, 0.25, 0.151]], "relaxed_in": "r²SCAN", "starting_structure": "a calculated one from the Alexandria database"}, "ground_state": {"method": "r²SCAN", "program": "dft", "energy_above_hull_meV_per_atom": 27, "magnetic_order": "none"}, "notes_on_the_results": {"notes": ["The second strongest line, at 271 cm⁻¹, is 88% as strong as the strongest, so a small error could make them change places.", "The Born charges, as means over directions and each element's atoms, are 4.14 for La, 5.02 for Hf and −2.66 for O. A line's dipole needn't follow from the mean Born charges, since their principal values run from −4.00 to −1.58 for O.", "The remaining notes are on the crystal's structure and ground state.", "Learned potentials relaxed some other structures of this formula and put them higher, and DFT didn't calculate them, so one may still be lower."]}, "run_times": {"this_property": ["r²SCAN DFPT Γ-point phonons, permittivity and Born charges with their ground state (32 atoms, 20 k-points, further k-points of its own for the field's response): 2.3 min on 16 vCPUs (AMD EPYC)."]}}